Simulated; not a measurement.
{"formula": "Cs2SrMgF6", "space_group": "P4/mmm", "property": "electric field gradients and quadrupole couplings", "method": {"name": "r²SCAN", "program": "dft", "known_error": "In our tests on 74 crystals, 83 quadrupole couplings of various elements lay typically 10% from the measured ones, and within 25% four times in five, though small ones can be far off."}, "notes": ["The gradients are for atoms at rest. Vzz is the tensor's principal value of largest size. A coupling is the size of eQVzz/h, for the isotope's tabulated quadrupole moment Q (Stone, IAEA, INDC(NDS)-0833, 2021). A site's number counts its element's sites in the structure's order.", "The remaining notes are on the crystal's structure and ground state.", "The gap of a halide in r²SCAN is typically 25 to 35% too narrow, by our tests."], "structure": {"cell": {"a": 4.571, "c": 8.759}, "sites": [["Cs", "2g", 0, 0, 0.2659], ["Sr", "1c", 0.5, 0.5, 0], ["Mg", "1d", 0.5, 0.5, 0.5], ["F", "2e", 0, 0.5, 0.5], ["F", "2f", 0, 0.5, 0], ["F", "2h", 0.5, 0.5, 0.2817]], "relaxed_in": "r²SCAN", "starting_structure": "a calculated one from the Alexandria database"}, "values": {"sites": {"Cs": {"Vzz_1e21_V_per_m2": 0.034, "asymmetry": 0.0, "isotope": "133Cs", "quadrupole_coupling_size_MHz": 0.0028, "highest_NQR_line_MHz": 0.0006}, "Sr": {"Vzz_1e21_V_per_m2": 9.39, "asymmetry": 0.0, "isotope": "87Sr", "quadrupole_coupling_size_MHz": 69.2, "highest_NQR_line_MHz": 11.5}, "Mg": {"Vzz_1e21_V_per_m2": -3.83, "asymmetry": 0.0, "Vzz_axis": "along c (towards a neighbouring F)", "isotope": "25Mg", "quadrupole_coupling_size_MHz": 18.4, "highest_NQR_line_MHz": 5.53}, "F1": {"Vzz_1e21_V_per_m2": 5.97, "asymmetry": 0.2}, "F2": {"Vzz_1e21_V_per_m2": -1.59, "asymmetry": 0.3}, "F3": {"Vzz_1e21_V_per_m2": 3.26, "asymmetry": 0.0}}}, "ground_state": {"method": "r²SCAN", "program": "dft", "energy_above_hull_meV_per_atom": 76, "magnetic_order": "none"}, "run_times": {"this_property": ["r²SCAN single point with electric field gradients (10 atoms, 192 k-points): 4 s on 4 vCPUs (AMD EPYC)."]}}